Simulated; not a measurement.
{"material": "amorphous Ca₀.₆Ti₀.₄O₁.₄ on GaN", "family": "amorphous insulators on GaN and silicon carbide", "design": {"channel": "GaN", "host": "Ca", "guest": "Ti", "share": 0.4, "nitrogen": 0}, "what": "one cell of amorphous Ca₀.₆Ti₀.₄O₁.₄", "formula": "Ca27Ti18O63", "method": "Quenched from the melt with the learned potential PET-MAD, which also gave the vibrations, and relaxed with its cell in r²SCAN (our DFT code). The gap with vibrations is from one snapshot, so its difference from the gap at rest is noisy. A gap is at Γ. It passes over one filled level for every 20 anions, and up to as many empty ones that are spread over fewer than ten atoms. The optical permittivity is from r²SCAN in VASP.", "check_against_measurements": {"summary": "Barriers for holes were compared with 18 photoemission values from three groups, mostly of simple oxides on GaN. A change of insulator within one group's values was 0.63 eV off, against 1.03 eV for predicting no change, but among the metal oxides alone it was hardly better than predicting no change. Barriers for electrons failed the same check (1.6 eV off, no better than no change), and oxynitrides, the interface's own dipole and the other properties are unchecked.", "properties": {"barrier for holes": {"bar": "missed, with an error in a change of 0.63 eV, where 0.5 was allowed and predicting no change gives 1.03", "least_change_taken_as_resolved": "0.65 eV"}}, "failed": {"barrier for electrons": "an error in a change of 1.63 eV, against a bar of 0.50 and 1.60 for predicting no change"}}, "known_limit": "Against 12 measured cases on GaN and SiC, ten of this method's conduction edges were within about 0.8 eV, as often high as low. MgO's was about 3 eV too low, and that of an oxide of Al and Ti 1.5 eV too high. So a change in the barrier for electrons between insulators was no better than predicting none.", "caveats": ["By our own rule, a cell is partly crystallised if its cations' strongest Bragg peak is over half a perfect crystal's. Glassy ones have 0.15 to 0.4 of it, and some lie between.", "The hybrid's gaps of these glasses can miss those of real films by about 2 eV either way. Silica's is 9.9 eV against a measured 8.9 (Afanas'ev and Stesmans, 2000), and MgO's barriers on GaN are 2.3 eV for holes and 0.1 for electrons, against a measured 1.2 and 2.8 (Supardan and colleagues, 2019)."], "quench_ps": 14.4, "partly_crystallised": false, "density_g_cm3": 3.154, "optical_permittivity_zz": 3.474, "gap_ev": {"r2scan": 3.987, "hse06": 5.261, "dielectric_dependent_pbe0": 6.412, "dielectric_dependent_pbe0_with_vibrations": 6.067}, "cations": {"Ca": {"anions_around": 5.963, "median_bond_angstrom": 2.392}, "Ti": {"anions_around": 4.833, "median_bond_angstrom": 1.873}}, "largest_force_left_ev_angstrom": 0.033, "structure_from_learned_potential": {"lattice_angstrom": [[11.773, 0.0, 0.0], [0.0, 11.773, 0.0], [0.0, 0.0, 11.773]], "sites_fractional": [["Ti", 0.7688, 0.1244, 0.3831], ["Ca", 0.3121, 0.8952, 0.3812], ["Ti", 0.0183, 0.6099, 0.9729], ["O", 0.7028, 0.8825, 0.9102], ["Ca", 0.924, 0.4926, 0.6921], ["O", 0.8177, 0.6736, 0.7298], ["Ca", 0.2189, 0.3538, 0.2514], ["Ti", 0.4187, 0.7461, 0.118], ["O", 0.4429, 0.2232, 0.6364], ["O", 0.3889, 0.0939, 0.0064], ["O", 0.1047, 0.4899, 0.066], ["Ca", 0.6847, 0.9851, 0.7387], ["O", 0.4206, 0.7929, 0.5075], ["O", 0.3544, 0.058, 0.4675], ["O", 0.8156, 0.3751, 0.1609], ["O", 0.122, 0.7172, 0.0445], ["Ti", 0.1141, 0.2412, 0.6913], ["O", 0.6328, 0.873, 0.3402], ["Ca", 0.941, 0.8386, 0.7553], ["Ca", 0.4944, 0.4696, 0.9858], ["Ca", 0.7121, 0.8401, 0.502], ["Ca", 0.175, 0.9798, 0.7349], ["O", 0.2152, 0.3553, 0.7055], ["O", 0.7535, 0.1922, 0.9583], ["Ti", 0.4134, 0.0741, 0.6085], ["O", 0.3693, 0.9602, 0.7118], ["O", 0.3165, 0.7814, 0.2273], ["Ca", 0.8679, 0.1583, 0.62], ["Ca", 0.334, 0.3654, 0.549], ["O", 0.866, 0.1388, 0.2685], ["O", 0.3323, 0.3246, 0.9796], ["O", 0.6573, 0.6463, 0.518], ["O", 0.4278, 0.0018, 0.2462], ["O", 0.9255, 0.9962, 0.0051], ["O", 0.3839, 0.7336, 0.7363], ["Ti", 0.9301, 0.6212, 0.3818], ["O", 0.8764, 0.7597, 0.4261], ["Ca", 0.9619, 0.3231, 0.4091], ["O", 0.8098, 0.8169, 0.1103], ["Ca", 0.4514, 0.1707, 0.3548], ["Ca", 0.7145, 0.2133, 0.1415], ["O", 0.7842, 0.2605, 0.459], ["O", 0.2358, 0.1292, 0.6267], ["O", 0.3457, 0.5378, 0.8558], ["O", 0.5465, 0.3313, 0.847], ["Ti", 0.3436, 0.2156, 0.0856], ["Ca", 0.52, 0.9515, 0.9664], ["O", 0.5935, 0.5392, 0.3015], ["O", 0.8112, 0.5683, 0.2853], ["O", 0.3685, 0.831, 0.9987], ["O", 0.5528, 0.0896, 0.8398], ["Ca", 0.4768, 0.6207, 0.4482], ["Ti", 0.1899, 0.1297, 0.4733], ["O", 0.1246, 0.1568, 0.817], ["O", 0.4461, 0.5105, 0.6121], ["O", 0.5208, 0.3509, 0.419], ["O", 0.6289, 0.1112, 0.3086], ["O", 0.3532, 0.4931, 0.326], ["O", 0.9404, 0.7505, 0.9343], ["O", 0.1469, 0.0101, 0.3878], ["Ti", 0.4847, 0.4194, 0.2862], ["Ca", 0.0244, 0.1186, 0.1545], ["O", 0.0664, 0.8788, 0.6241], ["O", 0.8697, 0.0159, 0.7456], ["Ca", 0.9319, 0.1538, 0.8791], ["Ca", 0.9938, 0.9117, 0.4601], ["Ca", 0.7585, 0.6864, 0.9394], ["O", 0.9224, 0.5017, 0.4882], ["O", 0.0662, 0.632, 0.3244], ["O", 0.8158, 0.0158, 0.4832], ["O", 0.5552, 0.8228, 0.1395], ["O", 0.5896, 0.381, 0.1532], ["O", 0.0516, 0.1933, 0.5314], ["Ca", 0.2002, 0.6248, 0.1927], ["Ti", 0.6466, 0.2117, 0.852], ["Ca", 0.7047, 0.7287, 0.2362], ["Ti", 0.0407, 0.8616, 0.0155], ["O", 0.9703, 0.3012, 0.7189], ["O", 0.5838, 0.5945, 0.8014], ["O", 0.5434, 0.9901, 0.5884], ["Ti", 0.6856, 0.6247, 0.6728], ["O", 0.2483, 0.2584, 0.4101], ["O", 0.894, 0.528, 0.0123], ["O", 0.7294, 0.4765, 0.6465], ["O", 0.0946, 0.9348, 0.1383], ["O", 0.0712, 0.5682, 0.8358], ["Ca", 0.2512, 0.725, 0.8895], ["Ca", 0.2752, 0.9675, 0.1124], ["Ca", 0.3848, 0.2088, 0.8306], ["Ti", 0.9697, 0.3949, 0.104], ["O", 0.1308, 0.89, 0.8972], ["O", 0.4042, 0.2897, 0.2137], ["O", 0.0333, 0.3471, 0.2406], ["O", 0.6115, 0.7993, 0.6775], ["O", 0.3899, 0.6003, 0.0902], ["O", 0.6641, 0.588, 0.0735], ["Ca", 0.1879, 0.4202, 0.8927], ["Ca", 0.7255, 0.4736, 0.449], ["O", 0.6608, 0.0192, 0.1048], ["O", 0.7081, 0.2063, 0.713], ["Ca", 0.5915, 0.3444, 0.6453], ["Ti", 0.7804, 0.9386, 0.0313], ["Ti", 0.4655, 0.8421, 0.6435], ["Ti", 0.5765, 0.9638, 0.2343], ["Ti", 0.7071, 0.4876, 0.176], ["Ti", 0.4364, 0.5883, 0.7476], ["O", 0.2128, 0.172, 0.1464], ["O", 0.9927, 0.2723, 0.0232]]}, "structure_after_r2scan": {"lattice_angstrom": [[11.795, 0.177, -1.083], [0.177, 11.243, 0.342], [-1.083, 0.342, 11.833]], "sites_fractional": [["Ti", 0.7828, 0.1214, 0.362], ["Ca", 0.2796, 0.9294, 0.3241], ["Ti", 0.0355, 0.6041, 0.9878], ["O", 0.6829, 0.878, 0.911], ["Ca", 0.9507, 0.4873, 0.7031], ["O", 0.841, 0.6865, 0.6979], ["Ca", 0.2132, 0.3405, 0.2561], ["Ti", 0.3627, 0.7674, 0.0849], ["O", 0.4253, 0.2701, 0.6462], ["O", 0.421, 0.1202, 0.0211], ["O", 0.1059, 0.4716, 0.1023], ["Ca", 0.6787, 0.9759, 0.7382], ["O", 0.3887, 0.8206, 0.4802], ["O", 0.3348, 0.0983, 0.4787], ["O", 0.7996, 0.3623, 0.1332], ["O", 0.1398, 0.7164, 0.0633], ["Ti", 0.1188, 0.2358, 0.7061], ["O", 0.6104, 0.8504, 0.3329], ["Ca", 0.9601, 0.8337, 0.7679], ["Ca", 0.4936, 0.4802, 0.9897], ["Ca", 0.7409, 0.8322, 0.4949], ["Ca", 0.2169, 0.9595, 0.7684], ["O", 0.1783, 0.3767, 0.6908], ["O", 0.7471, 0.1215, 0.9537], ["Ti", 0.4141, 0.104, 0.6402], ["O", 0.3931, 0.9535, 0.7156], ["O", 0.3372, 0.7559, 0.2356], ["Ca", 0.8569, 0.1661, 0.6176], ["Ca", 0.2968, 0.418, 0.5607], ["O", 0.8486, 0.11, 0.2415], ["O", 0.3438, 0.3573, 0.0019], ["O", 0.6683, 0.6476, 0.5], ["O", 0.4168, 0.0204, 0.2472], ["O", 0.9222, 0.9755, 0.0472], ["O", 0.393, 0.7329, 0.7154], ["Ti", 0.9411, 0.6137, 0.3911], ["O", 0.9017, 0.7615, 0.4256], ["Ca", 0.9873, 0.3357, 0.4139], ["O", 0.7944, 0.7928, 0.1167], ["Ca", 0.4925, 0.1411, 0.4014], ["Ca", 0.6821, 0.1996, 0.111], ["O", 0.808, 0.265, 0.4278], ["O", 0.2452, 0.1276, 0.653], ["O", 0.3855, 0.503, 0.8029], ["O", 0.5752, 0.3219, 0.9071], ["Ti", 0.374, 0.2336, 0.107], ["Ca", 0.4967, 0.9507, 0.9386], ["O", 0.5909, 0.5408, 0.2913], ["O", 0.8151, 0.5476, 0.2917], ["O", 0.314, 0.8689, 0.9513], ["O", 0.5221, 0.1062, 0.8063], ["Ca", 0.4773, 0.6706, 0.4001], ["Ti", 0.1838, 0.1438, 0.4902], ["O", 0.194, 0.1725, 0.8519], ["O", 0.461, 0.536, 0.5831], ["O", 0.5651, 0.3436, 0.4363], ["O", 0.6306, 0.1021, 0.2969], ["O", 0.3596, 0.4942, 0.3252], ["O", 0.9442, 0.7497, 0.9463], ["O", 0.1183, 0.0371, 0.3869], ["Ti", 0.4911, 0.4133, 0.3025], ["Ca", 0.0206, 0.102, 0.1903], ["O", 0.0993, 0.8482, 0.6678], ["O", 0.8595, 0.0037, 0.7366], ["Ca", 0.9239, 0.1158, 0.8876], ["Ca", 0.013, 0.9141, 0.4932], ["Ca", 0.7597, 0.6752, 0.9498], ["O", 0.9389, 0.5008, 0.5083], ["O", 0.0765, 0.5917, 0.3498], ["O", 0.8326, 0.0111, 0.4794], ["O", 0.5074, 0.8287, 0.1151], ["O", 0.5746, 0.3636, 0.167], ["O", 0.0426, 0.1777, 0.5586], ["Ca", 0.2033, 0.6181, 0.233], ["Ti", 0.6428, 0.2031, 0.8464], ["Ca", 0.6747, 0.7169, 0.2191], ["Ti", 0.0459, 0.8683, 0.0327], ["O", 0.9807, 0.2749, 0.7497], ["O", 0.6248, 0.594, 0.789], ["O", 0.5305, 0.0243, 0.583], ["Ti", 0.7049, 0.6244, 0.6573], ["O", 0.1878, 0.2989, 0.4383], ["O", 0.9018, 0.5238, 0.9997], ["O", 0.7526, 0.4683, 0.6483], ["O", 0.1425, 0.9435, 0.1476], ["O", 0.0886, 0.5571, 0.8626], ["Ca", 0.2607, 0.6588, 0.8404], ["Ca", 0.2358, 0.0383, 0.0165], ["Ca", 0.3806, 0.2696, 0.838], ["Ti", 0.9532, 0.3798, 0.1002], ["O", 0.0796, 0.9478, 0.9091], ["O", 0.4036, 0.2766, 0.2601], ["O", 0.0228, 0.3059, 0.2385], ["O", 0.6093, 0.7992, 0.6458], ["O", 0.3709, 0.6298, 0.0212], ["O", 0.6569, 0.5763, 0.0728], ["Ca", 0.1449, 0.3441, 0.9508], ["Ca", 0.7373, 0.4671, 0.4528], ["O", 0.6436, 0.9987, 0.1044], ["O", 0.7041, 0.2137, 0.7173], ["Ca", 0.5864, 0.3648, 0.6253], ["Ti", 0.7647, 0.933, 0.0421], ["Ti", 0.459, 0.8535, 0.6181], ["Ti", 0.552, 0.9614, 0.222], ["Ti", 0.7017, 0.4661, 0.184], ["Ti", 0.4709, 0.5926, 0.7237], ["O", 0.2242, 0.2066, 0.1115], ["O", 0.9816, 0.2638, 0.0134]]}, "run_times": ["r²SCAN and HSE06 on the channel's crystal in our DFT code (4 atoms): 11 s on 16 vCPUs (Intel Xeon).", "melt, quench and vibrations of the glass with PET-MAD, 6 runs (108 atoms): 1,828 to 1,943 s each on 4 vCPUs (AMD EPYC).", "r²SCAN relaxation of the glass in our DFT code, 6 runs (108 atoms): 170 to 753 s each on 16 vCPUs (AMD EPYC, Intel Xeon).", "levels of the glass in our DFT code, once with HSE06 and twice with dielectric-dependent PBE0, 6 runs (108 atoms): 351 to 775 s each on 16 vCPUs (AMD EPYC, Intel Xeon).", "melt and quench of the insulator on the channel with PET-MAD, 10 runs (290 atoms): 640 to 1,522 s each on 16 vCPUs (AMD EPYC, Intel Xeon).", "r²SCAN relaxation of the stack in our DFT code, 10 runs (380 atoms): 439 to 1,402 s each on 16 vCPUs (Intel Xeon)."]}